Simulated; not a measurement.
{"formula": "La(OH)Se", "space_group": "P2_1/m", "property": "electric field gradients and quadrupole couplings", "method": {"name": "r²SCAN", "program": "dft", "known_error": "In our tests on 74 crystals, 83 quadrupole couplings of various elements lay typically 10% from the measured ones, and within 25% four times in five, though small ones can be far off."}, "notes": ["The gradients are for atoms at rest. Vzz is the tensor's principal value of largest size. A coupling is the size of eQVzz/h, for the isotope's tabulated quadrupole moment Q (Stone, IAEA, INDC(NDS)-0833, 2021).", "Our tests had no ²H. Where water or a CH₃, NH₃ or NH₄ group turns, a measured coupling is an average, and can be far smaller.", "The remaining notes are on the crystal's structure and ground state.", "The gap in r²SCAN is typically 20 to 30% too narrow, by our tests."], "caution": "Some of these results are doubtful; see the notes after them.", "structure": {"cell": {"a": 5.978, "b": 4.265, "c": 6.804, "beta": 114.19}, "sites": [["La", "2e", 0.1505, 0.25, 0.2825], ["O", "2e", 0.8276, 0.25, 0.9072], ["H", "2e", 0.6621, 0.25, 0.9001], ["Se", "2e", 0.6882, 0.25, 0.3575]], "relaxed_in": "r²SCAN", "starting_structure": "a calculated one, made by putting other elements into a structure from the Materials Project or the Crystallography Open Database and relaxing it with the learned potential PET-OMat"}, "values": {"sites": {"La": {"Vzz_1e21_V_per_m2": 6.83, "asymmetry": 0.31, "Vzz_axis": "at 83° to its shortest bond (to O)", "isotope": "139La", "quadrupole_coupling_size_MHz": 34.0, "highest_NQR_line_MHz": 7.22}, "O": {"Vzz_1e21_V_per_m2": 11.5, "asymmetry": 0.03, "isotope": "17O", "quadrupole_coupling_size_MHz": 7.1, "highest_NQR_line_MHz": 2.13}, "H": {"Vzz_1e21_V_per_m2": 4.13, "asymmetry": 0.01, "isotope": "2H", "quadrupole_coupling_size_MHz": 0.286, "highest_NQR_line_MHz": 0.215}, "Se": {"Vzz_1e21_V_per_m2": 1.37, "asymmetry": 0.81}}}, "ground_state": {"method": "r²SCAN", "program": "dft", "energy_above_hull_meV_per_atom": 0, "magnetic_order": "none"}, "notes_on_the_results": {"notes": ["Where the asymmetry is near 1, Vzz's sign and axis say little."]}, "run_times": {"this_property": ["r²SCAN single point with electric field gradients (8 atoms, 270 k-points): 17 s on 4 vCPUs (Intel Xeon)."]}}